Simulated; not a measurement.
{"formula": "La2Pt3CuP4", "space_group": "P-4m2", "property": "relaxed structure and formation energy", "method": {"name": "r²SCAN", "program": "our DFT code", "known_error": "On compounds other than oxides and halides in our tests, it missed measured formation enthalpies by 0.06 eV per atom and volumes by 1.6% on average. Its competing phases and elements may have used any of our builds. Put on one zero, their energies agreed within 0.13 meV per atom in nine of ten, but about one magnetic run in fifty ended in another state."}, "notes": ["A learned potential took the relaxation's first steps, and DFT finished it. No distortion of lower symmetry was looked for, except any that an order of spins or orbitals brings, so the crystal may be unstable against one.", "The values with spin–orbit coupling rest on a further run, with no atom moved. All the others leave it out. In our tests on six compounds, our DFT code and VASP differed by 0.01 eV per atom on average in the coupling's effect on the formation energy.", "The hull is built from a list of measured and predicted phases of these elements, in the same method. Most of those were relaxed by a learned potential and then loosely by DFT, which in a few left the potential's cell as it was.", "In our tests the cohesive energies of 22 transition metals missed by 0.4 eV per atom on average, and a compound carries its elements' errors in proportion.", "The states at the Fermi level are averaged over about 0.1 eV.", "A label such as Pt1 counts that element's sites, in the structure's order.", "The formation energy is relative to double hcp La, fcc Pt, fcc Cu and black P (measured enthalpies usually start from red P or else from white P, which lies higher).", "Our list of phases has no other structure of this formula, so none was compared."], "values": {"formation_energy_eV_per_atom": -1.088, "energy_above_hull_meV_per_atom": 82, "cohesive_energy_eV_per_atom": 5.32, "band_gap_eV": 0.0, "states_at_fermi_level_per_eV_per_atom": 0.24, "unenhanced_sommerfeld_coefficient_mJ_per_K2_per_mol_of_atoms": 0.56, "density_g_per_cm3": 9.8, "volume_Å3_per_atom": 17.79, "magnetic_order": "none", "formation_energy_with_spin_orbit_eV_per_atom": -1.077, "band_gap_with_spin_orbit_eV": 0.0, "states_at_fermi_level_with_spin_orbit_per_eV_per_atom": 0.25, "dimensions_of_bonding": 3, "is_polar": false, "nearest_neighbours_Å": {"Pt–P": 2.41, "Cu–P": 2.49, "La–P": 3.21}, "neighbours": {"La": "8 P (4 at 3.21 and 4 at 3.27 Å), 7 Pt (2 at 3.22, 4 at 3.33 and 1 at 3.43 Å) and 2 Cu at 3.22 Å [1 more P at 3.60 Å]", "Pt1": "4 P at 2.49 Å, 4 Cu at 3.06 Å and 4 La at 3.22 Å [PtP₄ tetrahedron, angles 104 to 121°]", "Pt2": "5 P (4 at 2.41 and 1 at 2.46 Å) and 5 La (4 at 3.33 and 1 at 3.43 Å) [distorted PtP₅ square pyramid]", "Cu": "4 P at 2.49 Å, 4 Pt at 3.06 Å and 4 La at 3.22 Å [CuP₄ tetrahedron, angles 104 to 121°]", "P1 and P2": "4 Pt at 2.41 Å and 4 La at 3.21 Å", "P3": "3 Pt (1 at 2.46 and 2 at 2.49 Å), 2 Cu at 2.49 Å and 4 La at 3.27 Å"}, "shortest_distances_of_other_pairs_Å": {"Pt–Pt": 3.73}, "lowest_mixture_of_other_formulas": [{"formula": "LaPtP", "space_group": "P6_3/mmc", "share_of_atoms": 0.6, "formation_energy_eV_per_atom": -1.553, "structure_is_from": "the Materials Project"}, {"formula": "PtP2", "space_group": "Pa-3", "share_of_atoms": 0.3, "formation_energy_eV_per_atom": -0.794, "structure_is_from": "the Materials Project"}, {"formula": "Cu", "share_of_atoms": 0.1}], "energy_above_that_mixture_meV_per_atom": 82}, "structure": {"cell": {"a": 4.33, "c": 9.491}, "sites": [["La", "2g", 0, 0.5, 0.2507], ["Pt", "1a", 0, 0, 0], ["Pt", "2g", 0, 0.5, 0.612], ["Cu", "1b", 0.5, 0.5, 0], ["P", "1c", 0.5, 0.5, 0.5], ["P", "1d", 0, 0, 0.5], ["P", "2g", 0, 0.5, 0.8711]], "relaxed_in": "r²SCAN", "before_relaxation": {"source": "a calculated one from the Alexandria database", "space_group": "P-4m2", "cell": {"a": 4.339, "c": 9.549}, "sites": [["La", "2g", 0, 0.5, 0.2514], ["Pt", "1a", 0, 0, 0], ["Pt", "2g", 0, 0.5, 0.6138], ["Cu", "1b", 0.5, 0.5, 0], ["P", "1c", 0.5, 0.5, 0.5], ["P", "1d", 0, 0, 0.5], ["P", "2g", 0, 0.5, 0.8709]]}}, "notes_on_the_results": {"notes": ["Through its 8 P, La shares faces with 4 La and 5 Pt, edges with 4 La, 2 Pt and 2 Cu, and corners with 4 La, 8 Pt and 4 Cu. Through its 4 P, Pt1 shares edges with 4 La and 4 Cu, and corners with 8 La and 8 Pt (Pt–P–Pt 119 to 121°). Through its 5 P, Pt2 shares faces with 5 La, edges with 4 Pt, and corners with 4 La, 6 Pt (Pt–P–Pt 119 to 128°) and 2 Cu. Through its 4 P, Cu shares edges with 4 La and 4 Pt, and corners with 8 La, 4 Pt and 4 Cu (Cu–P–Cu 121°).", "No lower state came from starting with parallel spins."]}, "run_times": {"relaxation_and_ground_state": ["The learned potential PET-MAD, first guess at the structure, which DFT may not use (10 atoms): 12 s on 4 vCPUs (AMD EPYC).", "Our DFT code, r²SCAN single point, 5 runs (10 atoms): from 9 s (192 k-points, light settings) to 23 s (486 k-points) on 4 vCPUs (AMD EPYC), summing to 88 s.", "Our DFT code, r²SCAN relaxation (10 atoms, 216 k-points, 5 steps): 25 s on 4 vCPUs (AMD EPYC).", "Our DFT code, r²SCAN single point with band energies (10 atoms, 294 k-points, bands at 126 k-points): 14 s on 16 vCPUs (AMD EPYC).", "Our DFT code, r²SCAN single point with density of states (10 atoms, 147 k-points, 1,176-point k-mesh for the density of states): 22 s on 4 vCPUs (AMD EPYC).", "Our DFT code, r²SCAN+SOC single point with density of states (10 atoms, 147 k-points, 1,176-point k-mesh for the density of states): 30 s on 16 vCPUs (AMD EPYC).", "Together these used 22 vCPU-minutes."]}}